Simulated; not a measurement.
{"material": "rutile TiO₂ with 1 Y for Ti and 1 Sb for Ti in 8 formula units, in the lowest arrangement found, stress-free", "wanted": "its energy against competing phases", "series": ["rutile TiO₂ with 1 M for Ti and 1 Sb for Ti in 8 formula units, in the lowest arrangement found, stress-free: M changes", "rutile TiO₂ with 1 Y for Ti in 8 formula units, made neutral, in the lowest arrangement found, stress-free: what makes it neutral changes", "rutile TiO₂ with 1 Y for Ti and 1 M for Ti in 8 formula units, in the lowest arrangement found, stress-free: M changes", "rutile TiO₂ with n times 1 Y for Ti and 1 Sb for Ti, in the lowest arrangement found, stress-free: the share changes"], "method": "Plane-wave PAW DFT in VASP 6.6.1 (a patched build, r10), at 0 K and without spin, in a neutral periodic cell, Ti₆YSbO₁₆. It has a cutoff of 600 eV, mostly the GW potentials, a correction for Pulay stress, and 16 k-points, moved a quarter of a step off Γ. The learned potential PET-MAD relaxed all 4 distinct arrangements of the added and missing atoms. It then searched for distortions from 37 shaken starts, and PBEsol relaxed its lowest 3 minima and went on from the lowest. As the cell repeats, its added Sb and Y atoms form endless sheets of sites under 4.7 Å apart. Each functional relaxed the atoms and the lattice itself, and went on downhill wherever a vibration at Γ was unstable, alone or with a strain, whose stiffness was taken from the learned potential. So only distortions with this cell's period were tried. Each other phase has its own search and relaxations, in a cell and on a k-mesh of its own. The α-PbO₂-type cell had no test of its vibrations in DFT. HSE06's energies are for the r²SCAN+rVV10 structures, as PBEsol's on a fine k-mesh plus the hybrid's change from it on a coarse one.", "definitions": "A formula unit is that of the undoped host, TiO₂, with its share of any added or missing atoms. Energies have no zero-point or thermal part, and no surfaces. A cell's framework is the bonds of the cations on Ti's sites, up to 1.3 times each one's mean length. The cell counts as its phase while it keeps most of the ideal framework's bonds, gains few others, and keeps roughly its shape, so it may be tilted, distorted, or rebuilt around a dopant. Coordinations are Hoppe's effective ones.", "known_errors": ["Against measurements, where the first method is judged by marks that were set beforehand.", "The enthalpy from undoped rutile to anatase, brookite and α-PbO₂-type TiO₂, in r²SCAN+rVV10, PBEsol, the LDA and HSE06: 3 changes are off by 169%, 287%, 240% and 305% of their mean size (mark 50%); the sign is right in 0, 0, 0 and 0 of 3 (mark 100%). That misses.", "Every method here puts undoped anatase, brookite and α-PbO₂-type TiO₂ below rutile, though all three are measured to lie above it.", "In four cases, finer k-meshes moved these energies by up to 1.5 meV per formula unit (6% of that difference), and HSE06's by up to 4 meV (1% of that one).", "A doped cell is one arrangement, and not an average over them. So the arrangement, and the cell's shape, can decide the sign of a change, and of a trend with the share.", "The learned potential slightly favours polar forms. Of the first 135 cells that were searched again from another seed, two ended lower, by 1 and 4 meV per formula unit. "], "the anatase phase's energy over the rutile one's, in meV per formula unit": {"r²SCAN+rVV10": 34.5, "PBEsol": -18.7, "LDA": 7.5, "HSE06": -53.9, "methods_agree_on_the_sign": "no"}, "the α-PbO₂-type phase's energy over the rutile one's, in meV per formula unit": {"r²SCAN+rVV10": -68.0, "PBEsol": -56.4, "LDA": -73.7, "HSE06": -39.5, "methods_agree_on_the_sign": "yes"}, "changes": {"from": "rutile TiO₂, stress-free", "the anatase phase's energy over the rutile one's, in meV per formula unit": {"r²SCAN+rVV10": 38.8, "PBEsol": 44.1, "LDA": 42.1, "HSE06": 37.4, "methods_agree_on_the_sign": "yes"}, "the α-PbO₂-type phase's energy over the rutile one's, in meV per formula unit": {"r²SCAN+rVV10": -41.4, "PBEsol": -34.0, "LDA": -45.2, "HSE06": -33.3, "methods_agree_on_the_sign": "yes"}}, "each_phase_in_r²SCAN+rVV10": {"rutile": {"space_group": "C2/m", "a_b_c_A": [4.677, 4.677, 3.062], "volume_per_formula_unit_A3": 33.48, "mean_bond_A_and_coordination": {"Ti": [1.933, 5.3], "Sb": [1.997, 5.9], "Y": [2.197, 6.0]}, "framework's_bonds": {"ideal": 48, "lost": 0, "new": 0}, "largest_shift_from_an_ideal_site_A": 0.25, "HSE06_gap_eV": 3.76}, "anatase": {"space_group": "P1", "a_b_c_A": [3.84, 3.785, 10.113], "volume_per_formula_unit_A3": 36.76, "mean_bond_A_and_coordination": {"Ti": [1.939, 5.7], "Y": [2.214, 5.8], "Sb": [1.97, 6.0]}, "framework's_bonds": {"ideal": 48, "lost": 1, "new": 0}, "largest_shift_from_an_ideal_site_A": 0.59, "HSE06_gap_eV": 3.81}, "α-PbO₂-type": {"space_group": "C2", "a_b_c_A": [4.663, 5.567, 4.992], "volume_per_formula_unit_A3": 32.4, "mean_bond_A_and_coordination": {"Ti": [1.932, 5.3], "Sb": [2.013, 5.9], "Y": [2.215, 5.8]}, "framework's_bonds": {"ideal": 48, "lost": 0, "new": 0}, "largest_shift_from_an_ideal_site_A": 0.34, "HSE06_gap_eV": 3.94}}, "run_times": ["a search with the learned potential PET-MAD, 3 runs (24 atoms): 69 to 120 s each on 16 vCPUs (AMD EPYC).", "PBEsol relaxation in VASP, 14 runs (24 atoms): 56 to 613 s each on 16 vCPUs (AMD EPYC, Intel Xeon).", "PBEsol forces on displaced atoms in VASP, 10 runs (24 atoms): 728 to 1,575 s each on 16 vCPUs (AMD EPYC, Intel Xeon).", "r²SCAN+rVV10 relaxation in VASP, 3 runs (24 atoms): 525 to 1,160 s each on 16 vCPUs (AMD EPYC).", "PBEsol permittivity and Born charges by perturbation theory in VASP, 3 runs (24 atoms): 1,007 to 1,935 s each on 16 vCPUs (AMD EPYC).", "r²SCAN+rVV10 forces on displaced atoms in VASP, 9 runs (24 atoms): 752 to 1,204 s each on 16 vCPUs (AMD EPYC, Intel Xeon).", "r²SCAN+rVV10 relaxation under constant forces in VASP, 2 runs (24 atoms): 1,215 to 1,633 s each on 16 vCPUs (AMD EPYC).", "r²SCAN+rVV10 levels on a fine mesh in VASP (24 atoms): 686 s on 16 vCPUs (AMD EPYC).", "PBEsol relaxation under constant forces in VASP (24 atoms): 579 s on 16 vCPUs (AMD EPYC).", "PBEsol levels on a fine mesh in VASP, 4 runs (24 atoms): 311 to 379 s each on 16 vCPUs (AMD EPYC).", "LDA relaxation in VASP, 4 runs (24 atoms): 159 to 813 s each on 16 vCPUs (AMD EPYC).", "LDA forces on displaced atoms in VASP, 8 runs (24 atoms): 85 to 1,245 s each on 16 vCPUs (AMD EPYC, Intel Xeon).", "LDA permittivity and Born charges by perturbation theory in VASP (24 atoms): 2,533 s on 16 vCPUs (Intel Xeon).", "LDA relaxation under constant forces in VASP (24 atoms): 569 s on 16 vCPUs (AMD EPYC).", "LDA levels on a fine mesh in VASP (24 atoms): 356 s on 16 vCPUs (AMD EPYC).", "HSE06 single point in VASP, 3 runs (24 atoms): 650 to 916 s each on 32 vCPUs (AMD EPYC, Intel Xeon).", "dielectric-dependent hybrid single point in VASP (24 atoms): 689 s on 32 vCPUs (AMD EPYC).", "a search with the learned potential PET-MAD (24 atoms): 139 s on 32 vCPUs (AMD EPYC)."]}